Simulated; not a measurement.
{"formula": "Al3O3N", "space_group": "R-3m", "property": "refractive index and optical absorption", "method": {"name": "r²SCAN by independent particles, moved to HSE06's gap, without excitons, local fields, phonons or spin–orbit coupling", "program": "dft", "known_error": "In our tests on 54 crystals with direct gaps over 1.2 eV, it missed the refractive index measured below the gap by 3% on average, while Abbe numbers were about a quarter too high, and absorption near the edge was often only half the measured."}, "notes": ["The remaining notes are on the crystal's structure and ground state.", "The gap in r²SCAN is typically 20 to 30% too narrow, by our tests."], "structure": {"cell": {"a": 5.617, "c": 13.954}, "sites": [["Al", "3a", 0, 0, 0], ["Al", "6c", 0, 0, 0.3675], ["Al", "9d", 0.5, 0, 0.5], ["O", "18h", 0.1579, 0.8421, 0.0826], ["N", "6c", 0, 0, 0.2376]], "relaxed_in": "r²SCAN", "starting_structure": "a calculated one from the Materials Project"}, "values": {"refractive_index_at_long_wavelengths": 1.8, "electronic_permittivity": 3.22, "refractive_index_at_589_nm": 1.81, "refractive_index_at_589_nm_by_polarisation": {"across c": 1.81, "along c": 1.82}, "birefringence_at_long_wavelengths": 0.016, "birefringence_at_589_nm": 0.017, "abbe_number": 67, "onset_of_direct_absorption_at_1_per_μm_eV": 5.92, "onset_above_band_gap_eV": 0.06, "onset_of_direct_absorption_at_10_per_μm_eV": 7.51, "direct_absorption_at_589_nm_per_μm": 0, "efficiency_of_an_ideal_solar_cell_0.5_μm_thick_by_direct_absorption_percent": 0.0}, "ground_state": {"method": "r²SCAN", "program": "dft", "energy_above_hull_meV_per_atom": 57, "magnetic_order": "none"}, "notes_on_the_results": {"notes": ["Every transition is moved up by 0.86 eV, which makes the least direct gap 5.86 eV, as in HSE06. That is also its band gap.", "The transition across r²SCAN's least direct gap, at Γ, is allowed: its Kane energy 2|p|²/m is 3.79 eV, as a mean over polarisations (5.7 across c and 0.00 along c). That is summed over the 4 transitions within about 0.03 eV of the lowest.", "Some polarisation reaches 1 per μm at 5.90 eV, and at 6.61 eV all of them do, a spread of 0.71 eV. By axis, it is first reached at 5.90 eV across c and 6.61 eV along c.", "Up to 13 eV, the mean ε₂, smoothed, has peaks of 2.7 at 9.7 eV and 4.6 at 12.1 eV.", "The onsets share the error of HSE06's gap. In our tests on crystals other than halides to which it gave 4 to 6 eV, HSE06 missed 14 measured band gaps by 0.4 eV on average, nearly always too narrow, and 28 edges of absorption by as much, either way."]}, "run_times": {"this_property": ["HSE06 single point with band energies (14 atoms, 50 k-points, bands at 2 k-points): 10 s on 16 vCPUs (AMD EPYC).", "r²SCAN single point with independent-particle optics, 2 runs (14 atoms, 5×5×5 k-mesh): 5 s (1 k-point for the optics, 23 empty bands) and 73 s (33 empty bands) on 4 vCPUs (AMD EPYC).", "Together these used 7.9 vCPU-minutes."]}}